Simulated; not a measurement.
{"material": "amorphous SiO₂/largely crystalline HfO₂ with an oxide layer of 75% Y and 25% Ta", "family": "dipole layers between amorphous silica and largely crystalline hafnia", "design": {"dopant": "Y", "codopant": "Ta", "share": 25}, "added_cations_1e14_per_cm2": {"Ta": 1.81, "Y": 5.44}, "method": "Learned potentials made this structure. NEP89 quenched the two films, and PET-MAD relaxed them, and then, with every mass set to 25 u, melted the middle of the stack at 5000 K, held it at 3200 K for 4.5 ps, cooled it to 1400 K in 9 ps and then to 100 K, and relaxed it. r²SCAN at 500 eV (PAW, Γ point, dipole correction) then relaxed it for up to 12 steps, towards 0.12 eV/Å. Atoms tagged 0 stayed where the potentials put them, and those tagged 2 moved as one body. The undoped stacks' and crystalline oxides' values were calculated beforehand in the DFT code, with the same PAW files. A threshold shift is the vacuum step of a blank, which is the same stack with a layer of HfO₂, less this stack's.", "check_against_measurements": "This method missed its check: for six elements, differences between mean shifts were 0.32 V off, where 0.25 was allowed and predicting no change gives 0.44. That supports a large change's direction, and not its size. The other quantities are unchecked. Measured with Y alone, in other stacks: −0.14 V for 0.1 nm of its oxide, and −0.22 V for 0.7 nm (Zheng et al., IEEE Transactions on Electron Devices, 2022).", "limits": "There is no silicon channel, gate metal or fixed charge, and the layer was put at the interface by hand. The potentials have no explicit long-range electrostatics. PET-MAD's energies favour large dipoles more than r²SCAN's do, so it probably exaggerates differences between layers. The slab's free faces can set its gap. The melt's height is fixed by an assumed volume for each oxide, which the added thickness mostly repeats.", "note": "This is one small glass. Its step scatters from glass to glass by 0.6 to 1.2 V, depending on the layer, so only the mean of many is a prediction. A state's shares are as the DFT code divides it among the atoms, and another division would give other shares.", "zero_of_the_shifts": "The blank only adds HfO₂ to HfO₂, which should shift nothing, yet its vacuum step lies 0.26 ± 0.05 V from that of the stack with no layer, for an unknown cause. So the zero of these shifts is unsure by about that much, and those from the blank were mostly more negative than the measured ones. This layer's mean shift is negative from the blank and positive from the stack with no layer, so the calculation doesn't show which way it moves a threshold.", "threshold_shift_of_all_cells_V": {"mean": -0.205, "standard_error": 0.072, "cells": 128, "mean_from_the_stack_with_no_layer": 0.06}, "r2SCAN": {"vacuum_step_hafnia_less_silica_eV": 0.038, "slab_gap_eV": 2.899, "highest_filled_state_shares": {"Si": 0.0, "O": 0.96, "Hf": 0.04, "Ta": 0.0, "Y": 0.0}, "lowest_empty_state_shares": {"Si": 0.01, "O": 0.36, "Hf": 0.17, "Ta": 0.43, "Y": 0.02}, "threshold_shift_V": -1.833, "largest_force_left_eV_per_angstrom": 0.463, "dopants": {"Ta": {"effective_coordination_number": 4.76, "oxygen_bond_angstrom": 1.928, "share_of_its_oxygens_on_Si": 0.27, "share_of_its_oxygens_on_Hf": 0.64}, "Y": {"effective_coordination_number": 6.02, "oxygen_bond_angstrom": 2.298, "share_of_its_oxygens_on_Si": 0.44, "share_of_its_oxygens_on_Hf": 0.59}}, "Si_O_Si_bridges": 42, "oxygens_on_one_Si": 12, "O_O_bonds": 0}, "structure_from_the_learned_potentials": {"cell_angstrom": [10.5, 10.5, 29.0], "elements": "Si O O Si O O Si O O O O O O O O O O O Si Si O Si O O O O Si Si O O Si O O Si Si O Si O Si Si O O O O Si Si O O O O O O O Si Si O O O Si Si Si O O Si O O O Si O O O Si O O O O Hf O O O O Hf O O O O Hf O O O O O O Hf O Hf O O Hf O O O O Hf Hf Hf Hf Hf O Hf Hf Hf Hf O Hf Hf Hf O Hf O O O O Hf O Hf O O O O O O O O O O Hf O O Hf O Hf O O O Ta O O Ta Y O O Y O O O O O Y Y Y O O O Y O", "tags": "0010011010001101100100001001101110110010011110000110110111001001011101011112112111121122221212222122122211212111212211221112211122121222112221121111111111111111111111", "positions_angstrom": [[9.808, 4.388, 5.995], [6.827, 3.411, 7.788], [8.248, 8.612, 13.877], [0.954, 9.727, 6.442], [6.502, 7.398, 5.446], [3.051, 8.345, 9.24], [2.992, 4.489, 9.162], [2.878, 5.903, 8.35], [8.598, 7.492, 9.799], [0.759, 0.532, 5.456], [5.803, 4.938, 5.998], [9.678, 7.114, 7.45], [7.124, 0.659, 14.036], [1.949, 9.862, 16.019], [9.866, 4.404, 7.609], [2.277, 2.125, 11.257], [10.48, 2.878, 12.422], [4.779, 7.23, 7.283], [6.358, 0.833, 6.43], [9.139, 3.157, 11.541], [8.28, 4.0, 5.6], [10.03, 7.358, 5.887], [0.396, 3.266, 5.502], [7.738, 0.859, 7.329], [6.074, 4.525, 10.245], [0.888, 8.255, 5.761], [6.811, 3.658, 6.192], [7.103, 9.645, 13.379], [2.117, 9.992, 11.08], [4.859, 0.7, 7.146], [10.488, 4.258, 9.08], [2.766, 7.697, 11.925], [9.893, 0.487, 14.776], [3.263, 0.778, 7.58], [5.828, 3.342, 9.1], [4.956, 6.809, 9.855], [3.914, 7.117, 8.626], [10.159, 9.804, 7.464], [0.152, 10.352, 13.534], [6.037, 6.415, 6.641], [4.265, 3.652, 8.607], [3.428, 4.891, 10.738], [5.946, 2.005, 9.948], [1.55, 3.781, 9.057], [2.165, 8.435, 10.604], [0.844, 1.93, 6.307], [7.196, 6.24, 7.8], [6.655, 10.052, 5.449], [10.175, 5.834, 5.32], [4.267, 0.481, 11.788], [10.485, 5.63, 9.934], [2.39, 1.992, 6.87], [7.338, 9.946, 11.733], [3.06, 0.788, 10.754], [7.415, 8.677, 5.843], [8.3, 1.741, 11.568], [9.568, 3.278, 9.983], [3.263, 0.911, 9.183], [9.21, 0.554, 7.976], [8.287, 7.394, 8.218], [1.491, 2.379, 12.644], [6.299, 2.237, 5.585], [8.869, 8.301, 5.199], [8.683, 0.216, 11.142], [10.222, 1.77, 7.506], [8.15, 4.174, 12.219], [8.496, 6.09, 14.673], [4.987, 5.55, 10.869], [7.6, 8.695, 7.486], [9.0, 0.217, 9.572], [2.43, 9.941, 7.11], [9.974, 7.017, 10.545], [7.889, 2.167, 17.674], [7.363, 10.409, 16.507], [6.427, 5.515, 20.09], [6.289, 9.058, 23.79], [0.981, 1.08, 16.518], [4.847, 5.282, 17.868], [2.791, 9.061, 23.792], [4.627, 10.438, 17.564], [0.866, 8.232, 18.413], [7.738, 7.25, 16.502], [10.264, 2.804, 15.923], [4.535, 6.655, 21.787], [5.811, 8.114, 16.321], [2.764, 6.987, 17.379], [4.534, 2.658, 23.364], [9.787, 6.619, 23.748], [1.037, 9.38, 21.978], [2.787, 3.806, 23.801], [6.274, 5.746, 15.741], [6.285, 1.365, 23.734], [5.133, 5.828, 12.449], [2.788, 10.495, 22.258], [1.03, 1.41, 21.779], [6.289, 10.496, 22.262], [4.533, 1.405, 21.778], [7.95, 8.216, 18.39], [9.788, 10.5, 22.264], [9.789, 9.063, 23.796], [9.853, 5.853, 19.918], [4.538, 9.378, 21.972], [8.038, 1.409, 21.782], [4.539, 7.912, 23.368], [1.093, 4.259, 15.736], [8.067, 6.653, 19.628], [1.035, 2.658, 23.369], [4.398, 6.477, 16.261], [6.282, 3.806, 23.791], [0.898, 10.163, 19.224], [8.397, 1.604, 15.784], [1.116, 6.302, 19.04], [8.04, 7.912, 23.369], [1.692, 1.198, 18.295], [6.286, 5.246, 22.267], [2.786, 5.247, 22.274], [4.563, 6.152, 19.624], [4.117, 0.793, 14.74], [1.038, 7.914, 23.373], [9.785, 1.367, 23.739], [2.198, 3.501, 13.565], [2.727, 10.078, 20.136], [9.999, 0.19, 17.501], [9.787, 5.249, 22.275], [8.041, 6.658, 21.786], [1.457, 8.014, 16.221], [3.186, 7.619, 14.817], [6.304, 10.46, 20.082], [8.038, 4.132, 21.981], [8.041, 9.38, 21.976], [2.689, 5.548, 20.024], [2.788, 6.619, 23.745], [4.861, 7.967, 19.159], [2.783, 1.364, 23.729], [1.036, 4.133, 21.986], [6.29, 6.616, 23.739], [5.551, 10.094, 15.908], [9.853, 7.801, 15.973], [4.533, 4.129, 21.976], [8.036, 2.66, 23.368], [9.785, 3.809, 23.801], [4.569, 9.867, 19.429], [9.718, 10.384, 20.152], [1.033, 6.66, 21.791], [0.822, 5.216, 17.399], [9.765, 7.255, 14.038], [3.517, 4.916, 15.199], [9.926, 10.296, 12.076], [4.012, 2.71, 15.015], [6.039, 1.731, 12.075], [2.327, 2.689, 16.053], [5.58, 9.177, 13.753], [8.068, 0.158, 18.742], [0.851, 6.048, 14.488], [7.536, 3.26, 15.222], [5.118, 2.721, 16.404], [1.491, 0.867, 13.382], [0.639, 8.083, 10.262], [6.723, 3.981, 17.248], [6.826, 4.785, 13.809], [2.913, 5.833, 13.23], [9.756, 6.899, 12.142], [5.155, 3.174, 13.505], [0.723, 8.843, 13.813], [3.305, 9.499, 13.428], [8.0, 5.752, 17.774]]}, "structure_after_r2SCAN": {"cell_angstrom": [10.5, 10.5, 29.0], "elements": "Si O O Si O O Si O O O O O O O O O O O Si Si O Si O O O O Si Si O O Si O O Si Si O Si O Si Si O O O O Si Si O O O O O O O Si Si O O O Si Si Si O O Si O O O Si O O O Si O O O O Hf O O O O Hf O O O O Hf O O O O O O Hf O Hf O O Hf O O O O Hf Hf Hf Hf Hf O Hf Hf Hf Hf O Hf Hf Hf O Hf O O O O Hf O Hf O O O O O O O O O O Hf O O Hf O Hf O O O Ta O O Ta Y O O Y O O O O O Y Y Y O O O Y O", "tags": "0010011010001101100100001001101110110010011110000110110111001001011101011112112111121122221212222122122211212111212211221112211122121222112221121111111111111111111111", "positions_angstrom": [[9.808, 4.388, 5.995], [6.827, 3.411, 7.788], [8.234, 8.569, 13.936], [0.954, 9.727, 6.442], [6.502, 7.398, 5.446], [3.096, 8.379, 9.211], [3.011, 4.496, 9.163], [2.878, 5.903, 8.35], [8.594, 7.481, 9.789], [0.759, 0.532, 5.456], [5.803, 4.938, 5.998], [9.678, 7.114, 7.45], [7.138, 0.625, 13.947], [2.07, 9.859, 15.756], [9.866, 4.404, 7.609], [2.302, 2.185, 11.209], [10.483, 2.849, 12.372], [4.779, 7.23, 7.283], [6.358, 0.833, 6.43], [9.177, 3.171, 11.46], [8.28, 4.0, 5.6], [10.03, 7.358, 5.887], [0.396, 3.266, 5.502], [7.738, 0.859, 7.329], [6.134, 4.531, 10.186], [0.888, 8.255, 5.761], [6.811, 3.658, 6.192], [7.137, 9.598, 13.314], [1.955, 10.053, 10.926], [4.859, 0.7, 7.146], [10.51, 4.216, 9.061], [2.76, 7.772, 11.854], [9.942, 0.581, 14.659], [3.263, 0.778, 7.58], [5.828, 3.321, 9.102], [4.997, 6.826, 9.81], [3.914, 7.117, 8.626], [10.159, 9.804, 7.464], [0.19, 10.455, 13.418], [6.037, 6.415, 6.641], [4.265, 3.652, 8.607], [3.495, 4.922, 10.725], [5.904, 1.997, 9.97], [1.579, 3.781, 9.035], [2.144, 8.484, 10.533], [0.844, 1.93, 6.307], [7.196, 6.24, 7.8], [6.655, 10.052, 5.449], [10.175, 5.834, 5.32], [4.17, 0.406, 11.734], [10.455, 5.565, 9.941], [2.39, 1.992, 6.87], [7.377, 9.913, 11.676], [2.985, 0.79, 10.715], [7.415, 8.677, 5.843], [8.225, 1.816, 11.552], [9.645, 3.152, 9.91], [3.268, 0.945, 9.162], [9.21, 0.554, 7.976], [8.287, 7.394, 8.218], [1.519, 2.464, 12.595], [6.299, 2.237, 5.585], [8.869, 8.301, 5.199], [8.649, 0.295, 11.118], [10.222, 1.77, 7.506], [8.356, 4.368, 12.016], [8.78, 6.122, 14.616], [5.079, 5.57, 10.81], [7.6, 8.695, 7.486], [8.963, 0.257, 9.552], [2.43, 9.941, 7.11], [10.0, 7.005, 10.474], [8.176, 2.465, 17.59], [7.453, 10.748, 16.453], [6.404, 5.415, 19.662], [6.286, 9.035, 23.366], [1.221, 1.17, 16.267], [4.926, 5.272, 17.465], [2.788, 9.038, 23.368], [4.621, 10.343, 17.267], [1.05, 8.307, 18.288], [7.967, 7.508, 16.199], [10.532, 2.988, 15.778], [4.533, 6.632, 21.363], [6.053, 8.313, 16.093], [3.418, 7.422, 17.449], [4.531, 2.634, 22.939], [9.784, 6.596, 23.324], [1.035, 9.357, 21.554], [2.785, 3.783, 23.377], [6.456, 5.929, 15.446], [6.282, 1.342, 23.31], [5.258, 5.904, 12.365], [2.785, 10.472, 21.834], [1.027, 1.386, 21.354], [6.287, 10.473, 21.837], [4.531, 1.382, 21.354], [8.202, 8.444, 18.038], [9.786, 10.476, 21.84], [9.786, 9.04, 23.372], [9.696, 5.952, 19.586], [4.536, 9.355, 21.548], [8.035, 1.386, 21.358], [4.536, 7.888, 22.944], [1.374, 4.421, 15.587], [7.869, 6.893, 19.273], [1.032, 2.634, 22.944], [4.668, 6.65, 15.983], [6.28, 3.783, 23.367], [1.012, 10.316, 18.966], [8.624, 1.805, 15.746], [1.018, 6.439, 19.065], [8.038, 7.889, 22.945], [1.955, 1.265, 18.03], [6.283, 5.223, 21.843], [2.784, 5.224, 21.85], [4.567, 6.206, 19.154], [4.223, 0.961, 14.536], [1.036, 7.89, 22.949], [9.783, 1.344, 23.315], [2.208, 3.636, 13.45], [2.85, 9.936, 19.756], [10.178, 0.438, 17.291], [9.785, 5.226, 21.851], [8.038, 6.634, 21.362], [1.724, 7.997, 16.317], [3.272, 7.608, 14.74], [6.268, 10.579, 19.691], [8.036, 4.108, 21.557], [8.039, 9.357, 21.552], [2.698, 5.57, 19.665], [2.785, 6.595, 23.32], [5.614, 7.874, 19.085], [2.781, 1.341, 23.305], [1.034, 4.11, 21.562], [6.288, 6.593, 23.315], [5.725, 10.305, 15.695], [10.151, 7.932, 15.808], [4.53, 4.106, 21.552], [8.033, 2.637, 22.944], [9.782, 3.785, 23.376], [4.706, 9.653, 19.068], [9.782, 10.374, 19.812], [1.031, 6.637, 21.366], [1.202, 5.725, 17.116], [10.033, 7.276, 13.943], [3.67, 4.972, 15.032], [9.933, 10.433, 11.995], [4.245, 2.852, 14.944], [5.935, 1.625, 12.108], [2.562, 2.812, 15.938], [5.582, 9.222, 13.655], [8.132, 0.451, 18.624], [1.047, 6.087, 14.262], [7.72, 3.376, 15.046], [5.416, 2.684, 16.271], [1.551, 0.962, 13.352], [0.676, 8.019, 10.078], [6.893, 4.176, 17.105], [7.059, 4.893, 13.63], [3.05, 5.856, 13.056], [9.842, 6.982, 12.064], [5.307, 3.293, 13.377], [0.774, 8.955, 13.579], [3.253, 9.544, 13.485], [8.059, 5.996, 17.475]]}, "run_times": ["melt and quench of 2 cells with the learned potential PET-MAD, 64 runs (166 atoms): 3,038 to 5,411 s each on 4 vCPUs (AMD EPYC).", "r²SCAN relaxation, 128 runs (166 atoms): 117 to 782 s each on 16 vCPUs (AMD EPYC, Intel Xeon).", "HSE06 single point, 4 runs (166 atoms): 373 to 841 s each on 16 vCPUs (AMD EPYC, Intel Xeon)."]}